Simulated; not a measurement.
{"formula": "BaZn3", "space_group": "Pmmn", "property": "Bader charges", "method": {"name": "r²SCAN, with Bader's analysis of the density", "program": "our DFT code", "known_error": "In our tests on over 100 crystals, our DFT code's and VASP's mean charges of an element differed by 0.01 e in the median, and by about 0.3 e at most, in perchlorates, where our DFT code's match a calculation with all the electrons."}, "notes": ["Sites are numbered by element in the order of the structure's list, and are given only where an element's atoms differ by 0.05 e or more.", "A Bader charge is not an oxidation state: in a salt it's usually smaller, and in an alloy it also counts how the atoms share the space.", "Our own script averages the atoms' charges, and gives any maximum of the density on a bond between two like atoms of a non-metal or metalloid to those atoms.", "Electrons between the atoms, as in an electride, count as an atom's unless the density has a maximum there."], "caution": "The crystal's structure or ground state is in some doubt; see the notes after the results.", "structure": {"origin_choice": 2, "cell": {"a": 4.339, "b": 7.035, "c": 6.381}, "sites": [["Ba", "2a", 0.25, 0.25, 0.1009], ["Zn", "2b", 0.25, 0.75, 0.3596], ["Zn", "4e", 0.25, 0.0545, 0.5966]], "relaxed_in": "r²SCAN", "starting_structure": "a calculated one from the Open Quantum Materials Database"}, "values": {"mean_charges_e": {"Ba": 1.14, "Zn": -0.38}, "charges_of_unlike_sites_e": {"Zn1": -0.44, "Zn2": -0.35}, "mean_basin_volumes_Å3": {"Ba": 31.4, "Zn": 22.0}}, "ground_state": {"method": "r²SCAN", "program": "our DFT code", "energy_above_hull_meV_per_atom": 20, "magnetic_order": "none"}, "notes_on_the_results": {"notes": ["The remaining notes are on the crystal's structure and ground state.", "Learned potentials relaxed some other structures of this formula and put them higher, and DFT didn't calculate them, so one may still be lower."]}, "run_times": {"this_property": ["Our DFT code, r²SCAN single point with Bader charges (8 atoms, 480 k-points): 32 s on 4 vCPUs (AMD EPYC)."]}}